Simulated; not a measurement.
{"formula": "TiSnF6", "space_group": "C2/c", "property": "Seebeck coefficient against doping and temperature", "of": {"carriers": "holes"}, "method": {"name": "Boltzmann equation at a constant relaxation time, on r²SCAN's bands with spin–orbit coupling", "program": "The DFT code and BoltzTraP2 26.3.1", "known_error": "In our only tests with gaps over 1 eV in r²SCAN, on three oxides and TiCoSb, whose gaps reach 2.2 eV, it fell short of all 14 measured coefficients, typically by a third. Our checks add no k-points between the lines that a note describes, so a value can occasionally be off by several times what they show, above all where many bands cross near an edge, as in a supercell."}, "notes": ["Each mass is that of one parabolic band with as many holes and the same conductivity or Seebeck coefficient.", "The values without an axis are for grains of all orientations side by side. In so low a symmetry the axes are the conductivity's principal ones, which are found anew at each doping and temperature.", "While one sign of carrier conducts, the coefficient depends on how the relaxation time changes with energy, and not on its length. The second set of values has scattering in proportion to the density of states, which in doped crystals missed measurements by more, nearly always falling short, and sometimes had the wrong sign.", "The highest power factor is sought among the dopings of 10¹⁷ to 10²¹ per cm³ that give the coefficient the carriers' own sign, and leave the Fermi level within 0.5 eV of the gap.", "Doping only moves the Fermi level in the static crystal's bands, which is crude at 10²¹ per cm³. Phonon drag and polarons are left out, and whether the crystal can be so doped or so heated isn't calculated.", "The remaining notes are on the crystal's structure and ground state.", "The gap of a halide in r²SCAN is typically 25 to 35% too narrow, by our tests."], "caution": "The crystal's structure or ground state is in some doubt; see the notes after the results.", "structure": {"cell": {"a": 9.748, "b": 5.015, "c": 9.907, "beta": 103.46}, "sites": [["Ti", "4c", 0.25, 0.25, 0], ["Sn", "4e", 0, 0.2419, 0.25], ["F", "8f", 0.0925, 0.417, 0.8781], ["F", "8f", 0.1435, 0.0523, 0.4975], ["F", "8f", 0.1868, 0.3753, 0.1545]], "relaxed_in": "r²SCAN", "starting_structure": "a guess, made by putting other elements into another crystal's structure, and relaxing or resizing it with learned potentials"}, "values": {"net_doping_per_cm3": [1e+18, 1e+19, 1e+20, 1e+21], "seebeck_coefficient_microvolt_per_K": {"300 K": [632, 434, 246, 100], "600 K": [733, 535, 338, 154], "900 K": [777, 578, 381, 186]}, "seebeck_coefficient_with_scattering_by_density_of_states_microvolt_per_K": {"300 K": [554, 356, 168, 35], "600 K": [656, 458, 263, 87], "900 K": [717, 518, 321, 134]}, "seebeck_coefficient_by_axis_microvolt_per_K": {"best conducting": {"300 K": [628, 432, 254, 107], "600 K": [742, 544, 347, 160], "900 K": [783, 585, 387, 192]}, "second": {"300 K": [638, 440, 241, 93], "600 K": [726, 528, 331, 147], "900 K": [772, 573, 376, 182]}, "third": {"300 K": [627, 430, 241, 97], "600 K": [729, 531, 335, 151], "900 K": [774, 575, 378, 183]}}, "conductivity_over_relaxation_time_1e18_per_ohm_m_s": {"300 K": [0.017, 0.16, 1.6, 13], "600 K": [0.012, 0.12, 1.2, 10], "900 K": [0.0086, 0.086, 0.85, 7.5]}, "conductivity_over_relaxation_time_by_axis_1e18_per_ohm_m_s": {"best conducting": {"300 K": [0.018, 0.18, 1.8, 16], "600 K": [0.014, 0.14, 1.4, 12], "900 K": [0.011, 0.11, 1.0, 9.4]}, "second": {"300 K": [0.018, 0.18, 1.8, 14], "600 K": [0.013, 0.12, 1.2, 10], "900 K": [0.0087, 0.087, 0.86, 7.5]}, "third": {"300 K": [0.013, 0.13, 1.3, 10], "600 K": [0.0092, 0.092, 0.9, 7.5], "900 K": [0.0065, 0.065, 0.64, 5.6]}}, "fermi_level_below_the_valence_band_top_eV": {"300 K": [-0.12, -0.06, 0.0, 0.1], "600 K": [-0.32, -0.2, -0.07, 0.06], "900 K": [-0.54, -0.36, -0.18, 0.01]}, "conductivity_mass_in_electron_masses": {"300 K": [1.7, 1.7, 1.8, 2.1], "600 K": [2.4, 2.4, 2.4, 2.8], "900 K": [3.3, 3.3, 3.3, 3.8]}, "seebeck_mass_in_electron_masses": {"300 K": [2.9, 2.9, 3.0, 3.6], "600 K": [3.2, 3.2, 3.2, 3.2], "900 K": [3.0, 3.0, 3.0, 2.8]}, "highest_power_factor_over_relaxation_time_1e10_W_per_m_K2_s": {"300 K": 14, "600 K": 24, "900 K": 26}, "doping_at_that_power_factor_per_cm3": {"300 K": 6e+20, "600 K": 7e+20, "900 K": 1e+21}, "seebeck_coefficient_at_that_power_factor_microvolt_per_K": {"300 K": 127, "600 K": 177, "900 K": 190}, "gap_of_these_bands_eV": 2.99}, "ground_state": {"method": "r²SCAN", "program": "dft", "energy_above_hull_meV_per_atom": 7, "magnetic_order": "none"}, "notes_on_the_results": {"notes": ["The bands have a gap of 2.99 eV, against a gap of 2.99 eV without spin–orbit coupling.", "Within 0.3 eV of their top, the valence bands have maxima at the zone-boundary point k = (0.5, 0.5, −0.5) (2 valleys), at the zone-boundary point k = (1, 0, 0) (one valley, 0.05 eV lower), at Γ (one valley, 0.15 eV lower) and at a point near k = (0.99, 0.32, −0.13) (2 valleys, 0.25 eV lower). Here k is in the reciprocal axes of the conventional cell. Valleys with a barrier of under 15 meV between them count as one. Where two bands cross, the interpolation can make the crossing look like a valley.", "The sums count the calculated bands' states within 1.2 eV of the band edges, with BoltzTraP2's limit on the Fermi function's argument (fd._FD_XMAX) set to 60. For the second set, our script finds the mean squared velocity at each energy in bins of 0.005 meV, on up to eight randomly shifted k-meshes.", "BoltzTraP2 interpolated the bands from 490 k-points that symmetry leaves distinct, and misses further points near the edges by about 1 meV. The crystal's lattice planes lie up to 9.6 Å apart, so each k-point near a band edge was put on a line of 12 across the zone, at right angles to those planes. As a check, the sums were repeated with lines of half as many, and with a Fourier series that is smoother from one line to the next, each time with other random shifts. That changes the given tables of Seebeck coefficients and conductivities by 3% or less, with a coefficient's size taken as at least 86 μV/K and at most 500.", "The remaining notes are on the crystal's structure and ground state.", "The crystal lies 7 meV per atom above another structure of this formula, one from our own calculations in space group P-1."]}, "run_times": {"this_property": ["r²SCAN+SOC single point with band energies, 2 runs (16 atoms, 50 k-points): 17 s (bands at 106 k-points) and 26 s (bands at 53 k-points) on 16 vCPUs.", "r²SCAN+SOC single point with band energies, 2 runs (16 atoms, 50 k-points): 38 s (bands at 189 k-points) and 2.5 min (bands at 188 k-points) on 16 vCPUs (Intel Xeon).", "BoltzTraP2, band interpolation and Boltzmann transport, 3 runs (16 atoms, 8 bands): from 14 s (490 irreducible k-points) to 18 s (250 irreducible k-points) on 4 vCPUs (AMD EPYC), summing to 46 s.", "BoltzTraP2, band interpolation and search for valleys (16 atoms, 8 bands, 119 irreducible k-points): 1 s on 4 vCPUs (AMD EPYC).", "Together these used 64 vCPU-minutes."]}}